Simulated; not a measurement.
{"formula": "Ba3Tm2O5Cl2", "space_group": "I4/mmm", "property": "elastic stiffness", "method": {"name": "r²SCAN, from the stresses under strains of about 1% with the atoms relaxed, at 0 K", "program": "our DFT code", "known_error": "In our tests of r²SCAN on semiconductors and insulators without moments, the bulk modulus was typically 6% from the measured one (167 crystals), and the shear modulus 4%, mostly too high (57)."}, "notes": ["The constants are the independent ones, in Voigt's notation, with x along a and y in the plane of a and b.", "The first three moduli are a polycrystal's, as Hill's means of Reuss's and Voigt's bounds, and they give the sound speeds and the Debye temperature. The hydrostatic bulk modulus is a single crystal's, in the limit of zero pressure. The minimum conductivity is Cahill's estimate of what vibrations alone would carry in the same solid fully disordered, at high temperature, and isn't the crystal's.", "An elastically stable crystal can still have unstable vibrations.", "With 4f held in the core, any softening from those electrons' order or their response to a strain is left out. In our tests on 19 such crystals of trivalent lanthanides, eight of them elements, the bulk modulus was typically 4% from the measured one.", "The remaining notes are on the crystal's structure and ground state.", "Tm is calculated as trivalent, with its 4f electrons held in the core, so their moment and levels are left out. Its PAW file is pslibrary's, regenerated with an added f projector that was set by agreement with VASP.", "Tm's empty 4f level may really lie below the conduction band, and narrow the gap.", "The gap in r²SCAN is usually too narrow, unless a real 4f level lies inside it."], "values": {"bulk_modulus_GPa": 73.9, "shear_modulus_GPa": 38.1, "young_modulus_GPa": 97.5, "poisson_ratio": 0.28, "elastically_stable": true, "elastic_constants_GPa": {"C11": 150, "C12": 74.5, "C13": 36.8, "C33": 97.9, "C44": 26.8, "C66": 65.5}, "density_g_per_cm3": 6.34, "hydrostatic_bulk_modulus_GPa": 70.6, "bulk_modulus_bounds_GPa": [70.6, 77.2], "shear_modulus_bounds_GPa": [35.6, 40.5], "universal_anisotropy_index": 0.78, "bulk_over_shear_modulus": 1.94, "young_moduli_along_x_y_z_GPa": [110, 110, 85.9], "linear_compressibilities_along_x_y_z_per_TPa": [3.16, 3.16, 7.84], "longitudinal_sound_speed_km_per_s": 4.44, "transverse_sound_speed_km_per_s": 2.45, "mean_sound_speed_km_per_s": 2.73, "debye_temperature_K": 301, "minimum_lattice_thermal_conductivity_W_per_m_K": 0.71}, "structure": {"cell": {"a": 4.365, "c": 24.783}, "sites": [["Ba", "2a", 0, 0, 0], ["Ba", "4e", 0, 0, 0.1609], ["Tm", "4e", 0, 0, 0.4159], ["O", "2b", 0, 0, 0.5], ["O", "8g", 0, 0.5, 0.0949], ["Cl", "4e", 0, 0, 0.2958]], "relaxed_in": "r²SCAN", "starting_structure": "a calculated one from the Open Quantum Materials Database"}, "ground_state": {"method": "r²SCAN", "program": "our DFT code", "energy_above_hull_meV_per_atom": 0, "magnetic_order_without_4f_moments": "none"}, "run_times": {"this_property": ["Our DFT code, r²SCAN relaxation in a fixed cell for the elastic constants, 4 runs (12 atoms, 100 k-points): from 11 s to 18 s (both of those: 5 steps) on 16 vCPUs (AMD EPYC), summing to 60 s.", "Our DFT code, r²SCAN relaxation in a fixed cell for the elastic constants (12 atoms, 100 k-points, 4 steps): 20 s on 4 vCPUs (AMD EPYC).", "Together these used 17 vCPU-minutes."]}}